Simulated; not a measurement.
{"formula": "VRhPt2", "space_group": "P4/mmm", "property": "magnetic ground state among collinear orders", "method": {"name": "r²SCAN", "program": "dft", "known_error": "On metals of V to Ni other than oxides and halides in our tests, it told rightly whether a magnet has a net moment or is an antiferromagnet in 82 of 96, made strong magnets' net moments 14% too large on average, and gave moments to 13 of 22 that have no magnetic order. Its competing phases and elements may have used any of our builds. Put on one zero, their energies agreed within 0.13 meV per atom in nine of ten, but about one magnetic run in fifty ended in another state."}, "notes": ["The moments are spins alone, and a site's is that within a sphere whose radius is about 0.4 of its atom's shortest bond.", "The values with spin–orbit coupling rest on a further run, with no atom moved and the spins started along c. All the others leave it out.", "The polarisation is averaged over about 0.1 eV.", "Moments that are too large can reverse the polarisation's sign, as they do in iron.", "In our tests r²SCAN made most magnetic metals' net moments too large, a few by over half. A weak moment can be several times too large, and even a large one may not be real."], "caution": "Some of these results are doubtful; see the notes after them.", "structure": {"cell": {"a": 3.829, "c": 3.911}, "sites": [["V", "1a", 0, 0, 0], ["Rh", "1c", 0.5, 0.5, 0], ["Pt", "2e", 0, 0.5, 0.5]], "relaxed_in": "r²SCAN", "starting_structure": "a calculated one from the Alexandria database"}, "values": {"magnetic_order": "ferromagnetic", "kind_of_order_is_decided_in_this_method": true, "net_moment_μB_per_formula_unit": 0.67, "magnetisation_T": 0.14, "site_moments_μB": {"V": 1.38, "Rh": -0.47, "Pt": -0.17}, "spin_polarisation_at_fermi_level_percent": 42, "with_spin_orbit": {"sizes_of_spin_moments_μB": {"V": 1.36, "Rh": 0.45, "Pt": 0.17}, "net_spin_moment_μB_per_formula_unit": 0.69}, "without_it_on_the_same_k_points": {"sizes_of_spin_moments_μB": {"V": 1.37, "Rh": 0.48, "Pt": 0.17}, "net_spin_moment_μB_per_formula_unit": 0.66}, "list_of_orders": [{"order": "parallel spins", "energy_meV_per_magnetic_atom": 0}, {"order": "spins opposed in none of the V–V pairs at 3.83 Å and half at 3.91 Å", "energy_meV_per_magnetic_atom": 20}, {"order": "spins opposed in all of the V–V pairs at 3.83 Å and all at 3.91 Å", "energy_meV_per_magnetic_atom": 25}, {"order": "spins opposed in none of the V–V pairs at 3.83 Å and all at 3.91 Å", "energy_meV_per_magnetic_atom": 26}]}, "ground_state": {"method": "r²SCAN", "program": "dft", "energy_above_hull_meV_per_atom": 0}, "notes_on_the_results": {"notes": ["By their coarse meshes of k-points, the list's energies can be several meV off.", "The opposed moments on Rh are too small to count in the order's name, and over 0.5 μB they would make it ferrimagnetic.", "This is the lowest state found from nine collinear starts. The list's distances and energies, per V, are from rougher runs with fewer k-points, on the structure relaxed from parallel spins. With the full k-points, and relaxed only where that promised a gain, the best other state (spins opposed in all of the pairs at 3.83 Å and all at 3.91 Å) lies 19.3 meV per V higher. The list leaves out further states, from +70 up."]}}